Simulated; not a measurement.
{"formula": "Hg2Zn2O2(SO4)2·H2O", "space_group": "Pbcm", "property": "refractive index and optical absorption", "method": {"name": "r²SCAN by independent particles, moved to HSE06's gap, without excitons, local fields, phonons or spin–orbit coupling", "program": "dft", "known_error": "In our tests on 54 crystals with direct gaps over 1.2 eV, it missed the refractive index measured below the gap by 3% on average, while Abbe numbers were about a quarter too high, and absorption near the edge was often only half the measured."}, "notes": ["Local fields, which are strong in a molecule or a molecular ion, would lower the index most along its bonds, and can halve the birefringence. If p, d or f levels of Hg form a band edge, spin–orbit coupling mixes them, which can brighten a weak or forbidden transition, though not one that parity forbids, and can shrink the spread between polarisations.", "The onsets share the error of HSE06's gap. In our tests on 31 oxides and halides of Zn, Cd, Ga, In, Ge, Sn or Sb, HSE06's gap was nearly always narrower than the measured one, by 0.55 eV on average.", "The remaining notes are on the crystal's structure and ground state.", "The gap in r²SCAN is typically 20 to 30% too narrow, by our tests."], "values": {"refractive_index_at_long_wavelengths": 1.79, "electronic_permittivity": 3.19, "refractive_index_at_589_nm": 1.81, "refractive_index_at_589_nm_by_polarisation": {"along a": 1.84, "along b": 1.84, "along c": 1.74}, "birefringence_at_long_wavelengths": 0.096, "birefringence_at_589_nm": 0.105, "abbe_number": 46, "onset_of_direct_absorption_at_1_per_μm_eV": 4.72, "onset_above_band_gap_eV": 0.74, "onset_of_direct_absorption_at_10_per_μm_eV": 5.84, "direct_absorption_at_589_nm_per_μm": 0, "efficiency_of_an_ideal_solar_cell_0.5_μm_thick_by_direct_absorption_percent": 0.0}, "structure": {"cell": {"a": 6.143, "b": 11.23, "c": 12.975}, "sites": [["Hg", "4d", 0.0273, 0.1719, 0.25], ["Hg", "4d", 0.2953, 0.9215, 0.25], ["Zn", "8e", 0.4767, 0.6682, 0.1259], ["H", "8e", 0.1897, 0.6912, 0.5297], ["S", "8e", 0.2337, 0.089, 0.5769], ["O", "4c", 0.7076, 0.25, 0], ["O", "4d", 0.2811, 0.7363, 0.25], ["O", "4d", 0.3352, 0.1037, 0.25], ["O", "8e", 0.0116, 0.1313, 0.5982], ["O", "8e", 0.2532, 0.5348, 0.1155], ["O", "8e", 0.2825, 0.0944, 0.0345], ["O", "8e", 0.3914, 0.164, 0.6349]], "relaxed_in": "r²SCAN", "starting_structure": "a measured one from the Crystallography Open Database"}, "ground_state": {"method": "r²SCAN", "program": "dft", "energy_above_hull_meV_per_atom": 0, "magnetic_order": "none"}, "notes_on_the_results": {"notes": ["Every transition is moved up by 1.40 eV, which makes the least direct gap 4.11 eV, as in HSE06. The band gap in HSE06 is 3.98 eV, and without phonons nothing is absorbed between the two.", "The transition across r²SCAN's least direct gap, at Γ, is forbidden or nearly so: its Kane energy 2|p|²/m is under 0.01 eV. The first transition at that point whose mean Kane energy is 1 eV or more lies 1.43 eV higher.", "Direct absorption that is under 1 per μm, but can still matter in a thick piece, begins at the least direct gap of 4.11 eV.", "Some polarisation reaches 1 per μm at 4.61 eV, and at 4.85 eV all of them do, a spread of 0.24 eV. By axis, it is first reached at 4.61 eV along a, 4.85 eV along b and 4.64 eV along c.", "Up to 11 eV, the mean ε₂, smoothed by 0.1 eV, has peaks of 2.2 at 6.7 eV, 1.5 at 8.3 eV and 3.5 at 9.7 eV.", "Spin–orbit coupling, which is left out, narrows the band gap by 0.06 eV, but hardly changes the least direct one."]}, "run_times": {"this_property": ["HSE06 single point with band energies (76 atoms, 8 k-points, bands at 4 k-points): 58 s on 32 vCPUs (AMD EPYC).", "r²SCAN single point with independent-particle optics (76 atoms, 24 k-points, 12-point k-mesh for the optics, 490 bands, k·p interpolation between the k-points): 2.1 min on 16 vCPUs (AMD EPYC).", "r²SCAN single point with independent-particle optics (76 atoms, 24 k-points, 1 k-point for the optics, 112 empty bands): 49 s on 16 vCPUs (AMD EPYC).", "Together these used 78 vCPU-minutes."]}}